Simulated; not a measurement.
{"material": "amorphous SiO₂/largely crystalline HfO₂ with an oxide layer of 75% Ac and 25% Ga", "family": "dipole layers between amorphous silica and largely crystalline hafnia", "design": {"dopant": "Ac", "codopant": "Ga", "share": 25}, "added_cations_1e14_per_cm2": {"Ac": 5.44, "Ga": 1.81}, "method": "Learned potentials made this structure. NEP89 quenched the two films, and PET-MAD relaxed them, and then, with every mass set to 25 u, melted the middle of the stack at 5000 K, held it at 3200 K for 4.5 ps, cooled it to 1400 K in 9 ps and then to 100 K, and relaxed it. r²SCAN at 500 eV (PAW, Γ point, dipole correction) then relaxed it for up to 12 steps, towards 0.12 eV/Å. Atoms tagged 0 stayed where the potentials put them, and those tagged 2 moved as one body. The undoped stacks' and crystalline oxides' values were calculated beforehand in the DFT code, with the same PAW files. A threshold shift is the vacuum step of a blank, which is the same stack with a layer of HfO₂, less this stack's.", "check_against_measurements": "This method missed its check: for six elements, differences between mean shifts were 0.32 V off, where 0.25 was allowed and predicting no change gives 0.44. That supports a large change's direction, and not its size. The other quantities are unchecked. No measured shift was compared for Ac. No measured shift was compared for Ga.", "limits": "There is no silicon channel, gate metal or fixed charge, and the layer was put at the interface by hand. The potentials have no explicit long-range electrostatics. PET-MAD's energies favour large dipoles more than r²SCAN's do, so it probably exaggerates differences between layers. The slab's free faces can set its gap. The melt's height is fixed by an assumed volume for each oxide, which the added thickness mostly repeats.", "note": "This is one small glass. Its step scatters from glass to glass by 0.6 to 1.2 V, depending on the layer, so only the mean of many is a prediction. A state's shares are as the DFT code divides it among the atoms, and another division would give other shares.", "zero_of_the_shifts": "The blank only adds HfO₂ to HfO₂, which should shift nothing, yet its vacuum step lies 0.26 ± 0.05 V from that of the stack with no layer, for an unknown cause. So the zero of these shifts is unsure by about that much, and those from the blank were mostly more negative than the measured ones.", "threshold_shift_of_all_cells_V": {"mean": -0.491, "standard_error": 0.072, "cells": 126, "mean_from_the_stack_with_no_layer": -0.238}, "r2SCAN": {"vacuum_step_hafnia_less_silica_eV": -1.265, "slab_gap_eV": 4.022, "highest_filled_state_shares": {"O": 0.94, "Si": 0.0, "Hf": 0.01, "Ga": 0.01, "Ac": 0.03}, "lowest_empty_state_shares": {"O": 0.45, "Si": 0.0, "Hf": 0.54, "Ga": 0.01, "Ac": 0.01}, "threshold_shift_V": -0.255, "largest_force_left_eV_per_angstrom": 0.077, "dopants": {"Ac": {"effective_coordination_number": 6.1, "oxygen_bond_angstrom": 2.584, "share_of_its_oxygens_on_Si": 0.48, "share_of_its_oxygens_on_Hf": 0.61}, "Ga": {"effective_coordination_number": 4.41, "oxygen_bond_angstrom": 1.875, "share_of_its_oxygens_on_Si": 0.33, "share_of_its_oxygens_on_Hf": 0.56}}, "Si_O_Si_bridges": 41, "oxygens_on_one_Si": 14, "O_O_bonds": 0}, "structure_from_the_learned_potentials": {"cell_angstrom": [10.5, 10.5, 29.0], "elements": "O Si O Si O O O Si O O Si Si O O Si Si O Si O Si O O O O O O Si O O Si Si O Si O O O O O O O O O Si O Si Si Si Si O O O O O O O O Si Si O O O O Si Si O O Si O O O O Si O O Hf O Hf O O O O O O O Hf Hf O Hf O O O O O O O O O O O Hf O Hf O O O Hf Hf O Hf O Hf O O O O Hf O O O O O Hf Hf Hf O Hf O Hf O O O O O Hf Hf O Hf Hf Hf O Hf O Hf O O O O Ga O Ga Ac Ac O Ac O O Ac Ac O O O Ac O O", "tags": "10011010111001110001011000111001110010000001100101111000100010110011111012112111111111122212211122222221211122212221212122211111222121122221112211111111111111111111", "positions_angstrom": [[8.293, 10.396, 12.997], [8.084, 5.656, 6.516], [2.458, 1.23, 7.712], [4.87, 1.955, 14.036], [4.198, 6.508, 9.929], [4.621, 7.228, 5.421], [2.29, 3.488, 9.644], [8.967, 0.831, 7.101], [2.152, 7.39, 13.176], [6.16, 8.145, 10.509], [2.252, 3.542, 11.234], [7.81, 8.662, 6.718], [7.625, 8.585, 8.351], [8.523, 6.245, 10.66], [1.478, 6.437, 12.09], [6.69, 9.27, 9.483], [8.011, 5.58, 8.145], [2.859, 3.557, 5.683], [8.404, 7.239, 6.189], [8.898, 5.846, 12.181], [5.014, 1.647, 7.159], [7.701, 6.351, 13.102], [8.958, 1.834, 11.318], [6.356, 9.006, 6.086], [0.539, 3.223, 7.881], [4.599, 8.04, 7.885], [5.26, 2.55, 11.276], [9.585, 4.09, 9.856], [5.101, 6.739, 12.489], [5.016, 5.669, 5.835], [3.93, 6.607, 8.311], [7.47, 10.328, 10.442], [1.22, 7.401, 9.12], [0.783, 2.964, 11.715], [9.648, 1.973, 6.152], [4.716, 5.544, 7.413], [3.617, 2.725, 11.563], [10.43, 6.488, 8.869], [6.643, 5.344, 5.751], [5.637, 10.237, 8.674], [2.336, 6.854, 8.069], [2.965, 3.714, 7.295], [6.07, 1.26, 8.306], [9.012, 4.184, 12.379], [4.75, 7.542, 11.092], [10.417, 3.417, 6.362], [4.815, 8.59, 6.355], [10.294, 8.59, 15.503], [9.85, 0.458, 8.395], [1.512, 0.659, 10.284], [9.954, 9.895, 10.904], [6.1, 1.764, 15.103], [1.573, 7.266, 10.702], [3.967, 4.629, 5.088], [7.546, 1.38, 7.659], [0.984, 8.976, 8.96], [8.654, 0.215, 11.475], [3.644, 0.997, 6.57], [3.87, 9.921, 6.14], [9.304, 4.615, 6.131], [2.26, 5.027, 11.884], [1.226, 3.705, 5.38], [9.144, 5.594, 9.313], [9.744, 3.235, 11.222], [8.76, 9.914, 6.313], [3.258, 1.998, 5.324], [0.352, 10.345, 9.549], [3.897, 8.841, 11.496], [5.722, 2.105, 9.754], [10.411, 6.299, 12.514], [1.436, 2.966, 20.347], [2.073, 2.758, 8.247], [10.091, 9.574, 16.818], [3.271, 9.163, 22.09], [7.788, 6.341, 16.445], [1.926, 8.123, 20.158], [1.518, 8.049, 22.375], [3.506, 9.561, 17.816], [6.216, 2.342, 18.072], [3.674, 8.475, 15.278], [9.893, 10.241, 19.443], [8.36, 2.294, 20.049], [8.553, 5.116, 19.774], [7.285, 10.455, 18.417], [3.073, 9.803, 19.707], [3.202, 6.436, 19.61], [9.412, 7.065, 17.942], [10.269, 0.136, 23.478], [8.518, 4.233, 23.904], [5.016, 4.233, 23.912], [6.022, 6.998, 15.575], [8.52, 1.428, 23.853], [1.521, 9.487, 23.902], [8.293, 1.922, 16.75], [3.976, 6.788, 17.798], [5.006, 2.568, 20.327], [10.268, 9.163, 22.089], [8.517, 9.485, 23.904], [5.018, 6.676, 23.854], [3.27, 5.383, 23.48], [10.266, 1.386, 21.894], [3.271, 0.132, 23.481], [1.516, 6.677, 23.847], [10.182, 2.948, 18.322], [1.514, 1.429, 23.851], [10.416, 1.599, 19.77], [10.037, 6.367, 19.744], [6.965, 4.698, 15.053], [6.769, 0.134, 23.48], [3.271, 3.913, 22.089], [8.517, 2.798, 22.378], [8.742, 7.946, 15.292], [6.765, 3.914, 22.091], [3.27, 1.386, 21.898], [5.019, 9.484, 23.908], [3.183, 2.714, 19.457], [6.763, 6.637, 21.898], [6.048, 3.907, 11.738], [6.766, 9.165, 22.088], [1.94, 0.834, 19.18], [10.268, 6.636, 21.894], [8.517, 8.049, 22.378], [6.767, 5.382, 23.482], [4.883, 8.373, 16.853], [5.034, 7.389, 20.196], [8.781, 9.102, 18.335], [2.851, 5.432, 15.534], [5.92, 5.083, 13.331], [1.521, 4.235, 23.904], [3.27, 6.636, 21.897], [5.022, 1.427, 23.856], [0.767, 7.296, 15.759], [8.52, 6.674, 23.848], [8.194, 3.454, 18.214], [6.841, 6.603, 19.627], [10.27, 3.911, 22.089], [5.018, 8.046, 22.379], [1.52, 2.798, 22.377], [10.27, 5.383, 23.477], [3.799, 4.594, 19.222], [6.4, 1.159, 19.826], [4.91, 10.382, 20.053], [5.018, 2.796, 22.381], [6.767, 1.388, 21.896], [4.665, 3.607, 14.086], [5.505, 1.49, 12.536], [6.168, 9.789, 16.038], [2.468, 7.13, 14.992], [1.281, 5.691, 19.121], [6.682, 0.943, 16.763], [0.942, 4.592, 16.799], [1.827, 0.755, 16.218], [3.505, 1.103, 14.316], [4.738, 4.436, 16.694], [8.99, 4.642, 16.61], [8.459, 7.855, 20.19], [8.727, 2.674, 14.66], [2.142, 10.017, 12.372], [6.911, 7.769, 17.95], [0.477, 2.542, 15.406], [0.582, 9.604, 14.464], [6.714, 8.748, 13.875], [6.79, 5.196, 18.014], [2.922, 2.774, 17.446]]}, "structure_after_r2SCAN": {"cell_angstrom": [10.5, 10.5, 29.0], "elements": "O Si O Si O O O Si O O Si Si O O Si Si O Si O Si O O O O O O Si O O Si Si O Si O O O O O O O O O Si O Si Si Si Si O O O O O O O O Si Si O O O O Si Si O O Si O O O O Si O O Hf O Hf O O O O O O O Hf Hf O Hf O O O O O O O O O O O Hf O Hf O O O Hf Hf O Hf O Hf O O O O Hf O O O O O Hf Hf Hf O Hf O Hf O O O O O Hf Hf O Hf Hf Hf O Hf O Hf O O O O Ga O Ga Ac Ac O Ac O O Ac Ac O O O Ac O O", "tags": "10011010111001110001011000111001110010000001100101111000100010110011111012112111111111122212211122222221211122212221212122211111222121122221112211111111111111111111", "positions_angstrom": [[8.343, 10.501, 12.96], [8.084, 5.656, 6.516], [2.458, 1.23, 7.712], [4.804, 1.864, 13.868], [4.222, 6.448, 9.9], [4.621, 7.228, 5.421], [2.304, 3.536, 9.612], [8.967, 0.831, 7.101], [2.234, 7.329, 13.07], [6.208, 8.094, 10.472], [2.283, 3.493, 11.196], [7.81, 8.662, 6.718], [7.625, 8.585, 8.351], [8.552, 6.245, 10.653], [1.509, 6.377, 12.037], [6.686, 9.264, 9.476], [8.011, 5.58, 8.145], [2.859, 3.557, 5.683], [8.404, 7.239, 6.189], [8.932, 5.774, 12.153], [5.014, 1.647, 7.159], [7.72, 6.247, 13.059], [8.97, 1.832, 11.184], [6.356, 9.006, 6.086], [0.539, 3.223, 7.881], [4.599, 8.04, 7.885], [5.301, 2.571, 11.207], [9.603, 4.094, 9.784], [5.139, 6.734, 12.416], [5.016, 5.669, 5.835], [3.93, 6.607, 8.311], [7.474, 10.303, 10.442], [1.215, 7.403, 9.106], [0.801, 2.931, 11.639], [9.648, 1.973, 6.152], [4.716, 5.544, 7.413], [3.653, 2.676, 11.466], [10.43, 6.488, 8.869], [6.643, 5.344, 5.751], [5.637, 10.237, 8.674], [2.336, 6.854, 8.069], [2.965, 3.714, 7.295], [6.07, 1.26, 8.306], [9.048, 4.124, 12.293], [4.772, 7.505, 11.027], [10.417, 3.417, 6.362], [4.815, 8.59, 6.355], [10.345, 8.335, 15.307], [9.85, 0.458, 8.395], [1.506, 0.738, 10.187], [9.982, 9.898, 10.878], [5.886, 1.672, 15.068], [1.581, 7.222, 10.667], [3.967, 4.629, 5.088], [7.546, 1.38, 7.659], [0.984, 8.976, 8.96], [8.686, 0.228, 11.414], [3.644, 0.997, 6.57], [3.87, 9.921, 6.14], [9.304, 4.615, 6.131], [2.29, 4.968, 11.859], [1.226, 3.705, 5.38], [9.149, 5.602, 9.3], [9.783, 3.215, 11.122], [8.76, 9.914, 6.313], [3.258, 1.998, 5.324], [0.369, 10.363, 9.523], [3.943, 8.826, 11.344], [5.767, 2.131, 9.696], [10.448, 6.23, 12.496], [1.437, 2.711, 20.051], [2.073, 2.758, 8.247], [10.144, 9.312, 16.627], [3.289, 8.907, 21.782], [7.827, 6.078, 16.136], [1.939, 7.882, 19.876], [1.536, 7.793, 22.068], [3.617, 9.338, 17.602], [6.288, 2.152, 17.834], [3.734, 8.356, 15.072], [9.844, 9.98, 19.199], [8.402, 2.046, 19.775], [8.612, 4.844, 19.483], [7.263, 10.214, 18.152], [3.132, 9.556, 19.464], [3.205, 6.207, 19.283], [9.378, 6.818, 17.66], [10.287, -0.12, 23.17], [8.536, 3.977, 23.596], [5.035, 3.977, 23.604], [6.028, 6.746, 15.274], [8.538, 1.171, 23.545], [1.539, 9.231, 23.594], [8.313, 1.642, 16.463], [4.049, 6.562, 17.531], [5.028, 2.346, 20.031], [10.286, 8.907, 21.781], [8.536, 9.229, 23.596], [5.036, 6.42, 23.547], [3.288, 5.127, 23.172], [10.284, 1.13, 21.586], [3.289, -0.124, 23.173], [1.534, 6.421, 23.539], [10.233, 2.62, 17.987], [1.533, 1.173, 23.543], [10.434, 1.323, 19.466], [10.057, 6.123, 19.423], [7.015, 4.452, 14.854], [6.787, -0.122, 23.173], [3.289, 3.657, 21.782], [8.535, 2.542, 22.07], [8.809, 7.71, 15.073], [6.783, 3.658, 21.783], [3.288, 1.13, 21.59], [5.037, 9.228, 23.6], [3.192, 2.468, 19.186], [6.781, 6.381, 21.591], [6.058, 3.946, 11.633], [6.784, 8.909, 21.78], [1.95, 0.549, 18.923], [10.286, 6.379, 21.586], [8.535, 7.793, 22.07], [6.785, 5.126, 23.174], [4.962, 8.155, 16.602], [5.054, 7.176, 19.911], [8.761, 8.856, 18.055], [2.963, 5.257, 15.279], [5.886, 5.042, 13.29], [1.54, 3.979, 23.596], [3.288, 6.38, 21.589], [5.04, 1.171, 23.549], [0.844, 7.066, 15.582], [8.538, 6.418, 23.54], [8.268, 3.201, 17.901], [6.853, 6.365, 19.31], [10.288, 3.655, 21.781], [5.037, 7.79, 22.072], [1.538, 2.541, 22.069], [10.288, 5.127, 23.17], [3.772, 4.356, 18.978], [6.437, 0.95, 19.543], [4.948, 10.179, 19.834], [5.036, 2.54, 22.073], [6.785, 1.132, 21.589], [4.624, 3.512, 13.9], [5.593, 1.485, 12.424], [6.241, 9.583, 15.768], [2.567, 6.969, 14.852], [1.294, 5.481, 18.762], [6.688, 0.734, 16.521], [0.996, 4.322, 16.425], [1.809, 0.489, 16.058], [3.453, 0.972, 14.024], [4.794, 4.152, 16.486], [9.04, 4.4, 16.353], [8.469, 7.604, 19.9], [8.742, 2.376, 14.34], [2.165, 9.927, 12.307], [6.913, 7.553, 17.667], [0.505, 2.281, 15.108], [0.59, 9.371, 14.277], [6.755, 8.603, 13.616], [6.838, 4.977, 17.736], [2.966, 2.492, 17.198]]}, "run_times": ["melt and quench of 2 cells with the learned potential PET-MAD, 64 runs (164 atoms): 3,773 to 7,438 s each on 4 vCPUs (AMD EPYC).", "r²SCAN relaxation, 128 runs (164 atoms): 340 to 8,489 s each on 16 vCPUs (AMD EPYC, Intel Xeon).", "HSE06 single point, 4 runs (164 atoms): 819 to 1,460 s each on 16 vCPUs (AMD EPYC)."]}